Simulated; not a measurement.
{"formula": "Cs2KRuO4", "space_group": "I-4", "property": "magnetic ordering temperature, exchange couplings and magnons", "method": {"name": "r²SCAN fit to collinear orders' energies, with a classical Monte Carlo", "program": "The DFT code and UppASD 6.0.2", "known_error": "On insulators in our tests, it came within a quarter of the measured ordering temperature for 8 of 17, and was mostly too high."}, "notes": ["The couplings are from the energies of collinear orders, with the relaxed crystal held. 12 runs were made, in cells of up to 32 atoms. The k-meshes have 16 to 36 points.", "The Curie–Weiss temperature is much rougher than an ordering temperature, and can have the wrong sign where couplings compete.", "A coupling's neighbours are the number of such pairs that an atom of its first site has, on average.", "With the same couplings, quantum spins S would have mean-field and Curie–Weiss temperatures (S + 1)/S times as large as these classical ones.", "The remaining notes are on the crystal's structure and ground state.", "r²SCAN can choose the wrong magnetic order, or give one to a crystal that really has none."], "caution": "Some of these results are doubtful; see the notes after them.", "structure": {"cell": {"a": 6.778, "c": 7.73}, "sites": [["Cs", "2a", 0, 0, 0], ["Cs", "2c", 0, 0.5, 0.25], ["K", "2b", 0, 0, 0.5], ["Ru", "2d", 0, 0.5, 0.75], ["O", "8g", 0.1498, 0.3098, 0.6469]], "relaxed_in": "r²SCAN", "starting_structure": "a calculated one from the Alexandria database"}, "values": {"neel_temperature_K": 1.7, "mean_field_temperature_K": 4.0, "curie_weiss_temperature_K": -4.8, "model_keeps_the_order": true, "magnon_bandwidth_meV": 2.3, "fastest_magnon_speed_km_per_s": 1.7, "mean_spins_with_what_they_induce_μB": {"Ru": 1.0}, "chief_couplings": [{"pair": "Ru–Ru", "distance_Å": 6.16, "neighbours": 8, "spins": "half opposed", "J_meV": -0.03}, {"pair": "Ru–Ru", "distance_Å": 6.78, "neighbours": 4, "spins": "opposed", "J_meV": -0.26}]}, "ground_state": {"method": "r²SCAN", "program": "dft", "energy_above_hull_meV_per_atom": 37, "magnetic_order": "antiferromagnetic"}, "notes_on_the_results": {"notes": ["They are fitted to E = −Σ J e·e over pairs of unit vectors, so a positive J favours parallel spins. There are 3 couplings, out to 7.7 Å, which take in those of longer bonds. Of the couplings, 1 is too small to tell from none, and taken as none. The fit misses the energies by 0.03 meV per spin, where those energies span 1.2 meV per spin. So large a misfit could hide weak couplings that matter, so the results are rough.", "All of one atom's couplings add up to: Ru +1.04 meV. In such a sum each counts as positive where it favours this order. In the model, parallel spins lie 1.1 meV per spin above this order, with the structure held.", "In the model this order is stable against every small turn, so no spiral, canting or other order lies lower.", "In one direction its order has next to no stiffness, since its layers or chains are hardly coupled or since couplings cancel, and a lone layer or chain of such spins never quite orders. So the Monte Carlo's figure is only an estimate: the temperature at which the order spreads across the finite sample that was simulated, or across one of its layers. Whether and where the real crystal orders would depend on its anisotropy and on quantum fluctuations, which are left out.", "The magnons are from linear spin-wave theory without anisotropy. The long waves' speed in the slowest direction couldn't be settled.", "The remaining notes are on the crystal's structure and ground state.", "Without a U, the gap in r²SCAN of a compound with moments on an open d shell can be several times too narrow.", "The ground state leaves out spin–orbit coupling, which is strong on Ru, and can change or remove the moments, and with them the order and any gap."]}, "run_times": {"this_property": ["r²SCAN single point, 4 runs (16 atoms, spin-polarised): from 21 s (36 k-points) to 33 s (30 k-points) on 4 vCPUs (Intel Xeon), summing to 1.9 min.", "r²SCAN single point, 8 runs (spin-polarised): from 6 s to 22 s (both of those: 32 atoms, 16 k-points) on 16 vCPUs, summing to 1.9 min.", "UppASD, classical Heisenberg Monte Carlo temperature scan with the model's ground state and spin waves (2 spins and 12 couplings per cell, supercells of some thousands of spins): 21 s on 16 vCPUs (Intel Xeon).", "Together these used 44 vCPU-minutes."]}}